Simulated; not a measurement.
{"formula": "Cu6FeGeS8", "space_group": "F-43m", "property": "band gap", "method": {"name": "HSE06, without phonons or spin–orbit coupling", "program": "dft", "known_error": "In our tests HSE06 and r²SCAN disagreed on which magnets are half-metals, as on Co₂MnSi and Co₂FeSi, and we have no test of one spin's gap against measurement."}, "notes": ["HSE06 exaggerates a metal's splitting of the spins, and can make a half-metal of one that really has no such gap, or no moments.", "The calculation keeps the crystal's symmetry, so it could miss a gap that needs orbitals or charges to order, or atoms to pair.", "The remaining notes are on the crystal's structure and ground state.", "Without a U, r²SCAN can turn an insulating sulfide or selenide with moments into a metal, as r²SCAN did GaV₄S₈ in our tests, though most such metals had no gap in HSE06 either.", "r²SCAN can give a metal moments that are too large, or that the real one lacks, and can choose the wrong order."], "values": {"band_gap_eV": 0.0, "gap_of_one_spin_eV": 1.9}, "structure": {"cell": {"a": 10.447}, "sites": [["Cu", "24f", 0.2455, 0, 0], ["Fe", "4c", 0.25, 0.25, 0.25], ["Ge", "4d", 0.75, 0.75, 0.75], ["S", "16e", 0.1268, 0.1268, 0.1268], ["S", "16e", 0.6254, 0.6254, 0.6254]], "relaxed_in": "r²SCAN", "starting_structure": "a calculated one from the Materials Project"}, "ground_state": {"method": "r²SCAN", "program": "dft", "energy_above_hull_meV_per_atom": 6, "band_gap_eV": 0.0, "magnetic_order": "ferromagnetic"}, "notes_on_the_results": {"notes": ["It is a half-metal in HSE06: the minority spin has a gap of 1.90 eV, with the Fermi level about 0.4 eV above the gap's lower edge.", "In r²SCAN it isn't a half-metal."]}, "run_times": {"this_property": ["HSE06 single point with band energies (16 atoms, 4×4×4 k-mesh, bands at 6 k-points, spin-polarised): 5.7 min on 16 vCPUs (AMD EPYC).", "HSE06 single point with band energies (16 atoms, 4×4×4 k-mesh, bands at 6 k-points, spin-polarised): 5.6 min on 32 vCPUs (AMD EPYC).", "PBEsol+U single point, 4 runs (16 atoms, 2×2×2 k-mesh, spin-polarised): 6 to 12 s each on 4 vCPUs, summing to 36 s.", "PBEsol+U search for the lowest filling of the orbitals (16 atoms, 2×2×2 k-mesh, spin-polarised, light settings): 60 s on 4 vCPUs (Intel Xeon 6975P-C).", "Together these used 4.6 vCPU-hours."]}}